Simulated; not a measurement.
{"formula": "In3MoO7", "space_group": "P2_1", "property": "magnetic ground state among collinear orders", "method": {"name": "r²SCAN+U (U = 2.7 eV on Mo)", "program": "dft", "known_error": "On oxides and halides with a U in our tests, it told rightly whether a magnet has a net moment or is an antiferromagnet in 158 of 184, missed measured ordered moments by 0.3 μB on average, and gave an order to 10 of 11 that really have none. Its competing phases and elements may have used one too. Put on one zero, their energies agreed within 0.13 meV per atom in nine of ten, but about one magnetic run in fifty ended in another state."}, "notes": ["The moments are spins alone, and a site's is that within a sphere whose radius is about 0.4 of its atom's shortest bond. That holds only a third to three quarters of a 4d or 5d ion's spin.", "A label such as O1 counts that element's sites, in the structure's order.", "The gap in r²SCAN+U may be too narrow, but a U on Mo or W can also open a gap in a crystal that is really a metal.", "A U can give moments to a compound with one d electron that really has none, as it does the metal SrVO₃, and VO₂, whose ions really pair.", "With a U, an order of the d orbitals can distort a crystal far more than it really does."], "caution": "Some of these results are doubtful; see the notes after them.", "structure": {"cell": {"a": 6.093, "b": 7.248, "c": 6.379, "beta": 108.63}, "sites": [["In", "2a", 0.0024, 0, 0.0234], ["In", "2a", 0.4616, 0.9893, 0.5022], ["In", "2a", 0.488, 0.25, 0.9779], ["Mo", "2a", 0.0016, 0.7556, 0.5032], ["O", "2a", 0.0684, 0.0001, 0.4133], ["O", "2a", 0.1045, 0.2291, 0.8473], ["O", "2a", 0.1137, 0.7788, 0.8334], ["O", "2a", 0.2871, 0.6898, 0.4997], ["O", "2a", 0.3188, 0.2743, 0.5548], ["O", "2a", 0.3809, 0.0032, 0.1576], ["O", "2a", 0.3875, 0.4919, 0.1466]], "relaxed_in": "r²SCAN+U (U = 2.7 eV on Mo)", "starting_structure": "a calculated one from the Alexandria database"}, "values": {"magnetic_order": "ferromagnetic", "kind_of_order_is_decided_in_this_method": false, "net_moment_μB_per_formula_unit": 1.0, "magnetisation_T": 0.087, "site_moments_μB": {"Mo": 0.48, "O1": 0.03, "O4": -0.04}, "list_of_orders": [{"order": "spins opposed in none of the Mo–Mo pairs at 3.62 Å, none at 6.09 Å and all at 6.38 Å", "energy_meV_per_magnetic_atom": -0.4}, {"order": "parallel spins", "energy_meV_per_magnetic_atom": 0}, {"order": "spins opposed in none of the Mo–Mo pairs at 3.62 Å, all at 6.09 Å and none at 6.38 Å", "energy_meV_per_magnetic_atom": 0.3}, {"order": "spins opposed in half of the Mo–Mo pairs at 3.62 Å, none at 6.09 Å and all at 6.38 Å", "energy_meV_per_magnetic_atom": 4.3}, {"order": "spins opposed in all of the Mo–Mo pairs at 3.62 Å, all at 6.09 Å and all at 6.38 Å", "energy_meV_per_magnetic_atom": 9.1}]}, "ground_state": {"method": "r²SCAN+U", "program": "dft", "energy_above_hull_meV_per_atom": 81}, "notes_on_the_results": {"notes": ["By their coarse meshes of k-points, the list's energies can be several meV off.", "The crystal's relaxation began in space group C222_1 with 22 atoms in the primitive cell, and didn't keep that symmetry.", "The magnetic order is undecided, since the lowest states are too close to rank with confidence. One of them has opposed spins and no net moment, and the values are for another.", "No state is clearly lower than this one, of those found from 23 collinear starts. The list's distances and energies, per Mo, are from rougher runs with fewer k-points, on one structure close to the final one. With the two compared states relaxed and with the full k-points, the best other state lies 0.4 meV per Mo lower. That is so slight that parallel spins are shown by convention. In the rougher runs, an opposed order at +0.3 meV per Mo has a gap in r²SCAN+U that is 0.17 eV wider than parallel spins'. With the full k-points, and relaxed, the order that promised the most (at −0.4 in the rougher runs) lies 0.4 meV per Mo below this state. The list leaves out further states, from +9.2 up.", "Parallel spins gain 110 meV per Mo by a distortion that changes the crystal's symmetry, to which an opposed order led, and the comparison allows for that.", "The electrons with a U may settle in several states, and this is the lowest that a search found in this cell. The orbitals with a U have less symmetry than the starting structure, and the atoms were free to follow."]}}